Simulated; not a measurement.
{"formula": "LaVI5O16", "space_group": "P2_1/c", "property": "relaxed structure and ground state", "method": {"name": "vdW-DF2", "program": "VASP 6.6.1", "in_general": "The crystal is relaxed with density functional theory in VASP, a plane-wave PAW code, using vdW-DF2, a nonlocal van der Waals functional, with spin. DFT starts from a learned potential's guess (PET-MAD or PET-OMat) where that lies near the starting structure, and from the starting structure too where the guess goes far. A few collinear magnetic orders are tried wherever a moment survives, and the relaxation keeps the starting symmetry unless such an order lowers it. All this is at 0 K, for perfectly ordered crystals, without zero-point energy, spin–orbit coupling or a Hubbard U. VASP gives the energies, forces and stresses, and our own optimiser moves the atoms and the cell, with the stress corrected for the finite cutoff.", "caveats": ["This functional's exchange is a GGA's, which makes a magnetic insulator's gap far too narrow, or closes it. In our test rev-vdW-DF2 gave NiCl₂ 1.0 eV, where HSE06 gave 4.2."]}, "notes": ["This functional's exchange is a GGA's, which makes a magnetic insulator's gap far too narrow, or closes it. In our test rev-vdW-DF2 gave NiCl₂ 1.0 eV, where HSE06 gave 4.2."], "caution": "Some of these results are doubtful; see the notes after them.", "structure": {"cell": {"a": 7.75, "b": 18.65, "c": 12.889, "beta": 124.41}, "sites": [["La", "4e", 0.0112, 0.2337, 0.2604], ["V", "4e", 0.503, 0.5012, 0.7731], ["I", "4e", 0.0227, 0.5054, 0.2399], ["I", "4e", 0.1311, 0.6284, 0.5539], ["I", "4e", 0.313, 0.3261, 0.1034], ["I", "4e", 0.3447, 0.663, 0.0643], ["I", "4e", 0.4597, 0.1237, 0.0637], ["O", "4e", 0.0106, 0.0951, 0.2132], ["O", "4e", 0.0479, 0.1785, 0.4539], ["O", "4e", 0.0951, 0.0469, 0.8803], ["O", "4e", 0.1687, 0.66, 0.8912], ["O", "4e", 0.1979, 0.6967, 0.4757], ["O", "4e", 0.2186, 0.6818, 0.6959], ["O", "4e", 0.2483, 0.1919, 0.9745], ["O", "4e", 0.2699, 0.219, 0.7152], ["O", "4e", 0.2773, 0.0761, 0.625], ["O", "4e", 0.3047, 0.5219, 0.2954], ["O", "4e", 0.3131, 0.5637, 0.0812], ["O", "4e", 0.3294, 0.5182, 0.8058], ["O", "4e", 0.3551, 0.0872, 0.1549], ["O", "4e", 0.3516, 0.687, 0.3128], ["O", "4e", 0.3707, 0.5717, 0.617], ["O", "4e", 0.3986, 0.1677, 0.4164]], "relaxed_in": "vdW-DF2", "starting_structure": "a measured one from the Crystallography Open Database", "before_relaxation": {"space_group": "P2_1/c", "cell": {"a": 7.562, "b": 18.102, "c": 12.624, "beta": 124.26}, "sites": [["La", "4e", 0.0119, 0.2338, 0.2602], ["V", "4e", 0.4961, 0.5013, 0.7682], ["I", "4e", 0.0297, 0.5051, 0.2408], ["I", "4e", 0.1288, 0.6293, 0.5518], ["I", "4e", 0.3129, 0.3264, 0.1024], ["I", "4e", 0.3457, 0.6629, 0.0658], ["I", "4e", 0.4579, 0.1247, 0.0631], ["O", "4e", 0.0091, 0.0928, 0.2105], ["O", "4e", 0.0487, 0.1763, 0.4525], ["O", "4e", 0.0943, 0.0515, 0.8741], ["O", "4e", 0.1725, 0.6612, 0.8931], ["O", "4e", 0.2021, 0.6964, 0.4763], ["O", "4e", 0.2177, 0.6822, 0.6935], ["O", "4e", 0.25, 0.1943, 0.9741], ["O", "4e", 0.267, 0.2214, 0.7094], ["O", "4e", 0.2819, 0.0786, 0.6346], ["O", "4e", 0.3116, 0.5223, 0.3], ["O", "4e", 0.318, 0.5646, 0.0859], ["O", "4e", 0.3306, 0.5186, 0.8061], ["O", "4e", 0.3479, 0.0881, 0.1507], ["O", "4e", 0.3518, 0.6863, 0.3128], ["O", "4e", 0.359, 0.57, 0.6107], ["O", "4e", 0.3959, 0.1667, 0.412]]}}, "values": {"volume_Å3_per_atom": 16.7, "density_g_per_cm3": 4.67, "formation_energy_eV_per_atom": -1.096, "band_gap_eV": 1.12, "least_direct_gap_eV": 1.12, "magnetic_order": "ferromagnetic", "net_spin_moment_μB_per_formula_unit": 1.0, "largest_atomic_spin_moment_μB": 0.67}, "measured": ["The calculation began from the structure of COD 7026263 (Sun et al., Dalton Transactions, 2010, doi:10.1039/c0dt00305k)."], "notes_on_the_results": {"notes": ["Relaxed LaVO(IO₃)₅: space group P2_1/c, 92 atoms in the primitive cell, 16.70 Å³ per atom, 4.67 g/cm³", "Neighbours: La has 9 O at 2.54 to 2.78 Å. V has 6 O (1 at 1.65 and 5 at 2.00 to 2.16 Å) [VO₆ octahedron, uneven bonds, angles 76 to 102°]. I1 has 4 O (3 at 1.84 to 1.90 and 1 at 2.48 Å) [IO₃ trigonal pyramid]. I2, I3, I4 and I5 have 3 O at 1.84 to 1.90 Å [IO₃ trigonal pyramid]. O1, O2, O4, O5, O6, O7, O8, O14 and O16 have 1 I at 1.84 to 1.87 Å and 1 La at 2.54 to 2.78 Å. O3 has 1 I at 1.84 Å. O9, O10, O11, O13 and O15 have 1 I at 1.88 to 1.90 Å and 1 V at 2.00 to 2.16 Å (I–O–V 119 to 136°). O12 has 1 V at 1.65 Å and 1 I at 2.48 Å (V–O–I 148°).", "DFT ends in this structure both from the starting structure and from a learned potential's guess.", "Formation energy: −1.096 eV per atom, from double hcp La (space group P6_3/mmc), bcc V (space group Im-3m), solid I₂ (space group Cmce) and O₂ molecules.", "Magnetism: undecided, since a doubled cell would be over our limit of 80 atoms, and so no order that alternates from cell to cell was tried. The results here are for the lowest order that was found without doubling the cell, which is ferromagnetic, with a net moment of 1.00 μB per formula unit (μ₀M = 0.030 T). There too, the lowest states are too close to rank with confidence. The moments within atomic spheres, whose radii are about 0.4 of each atom's shortest bond and so grow with it, are V 0.67, O12 −0.07 μB.", "This is the lowest state found from four collinear starts. On the structure relaxed from parallel spins, rougher runs with fewer k-points give the states these energies in meV per V, by the share of V–V pairs that are opposed: none at 5.88 Å and all at 9.34 Å, −0.1; parallel, 0; all at 5.88 Å and none at 9.34 Å, +0.1; no moments, +419. With the full k-points, and relaxed only where that promised a gain, the best other state lies within 0.1 meV per V of it. In the list, the state at +419 is a metal.", "Band gap (vdW-DF2): 1.12 eV, direct, at a point near k = (0.43, 0, −0.84). Both edges belong to the majority spin. The valence bands are as high at the zone-boundary point k = (0.5, 0, −0.5), to within 0.01 eV. Here k is in the reciprocal axes of the conventional cell."]}, "run_times": {"this_calculation": ["The learned potential PET-OMat, first guess at the structure, which DFT may not use (92 atoms): 17 s on 4 vCPUs (Intel Xeon).", "VASP, vdW-DF2 single point, 8 runs (92 atoms): from 9.8 min (4 k-points, light settings) to 87 min (18 k-points, spin-polarised) on 32 vCPUs, summing to 5.5 h.", "The learned potential PET-OMat, finite-difference Hessian to precondition DFT's relaxation, 2 runs (92 atoms): 58 to 59 s each on 4 vCPUs (AMD EPYC).", "VASP, vdW-DF2 relaxation, 2 runs (92 atoms, spin-polarised): 4.0 h (6 k-points, 8 steps) and 6.0 h (4 k-points, 12 steps) on 32 vCPUs (AMD EPYC).", "VASP, vdW-DF2 single point with band energies, unfinished (92 atoms, 18 k-points, spin-polarised): 4.6 h on 32 vCPUs (AMD EPYC).", "VASP, check of an input that wasn't run, unfinished: 3 s on 32 vCPUs (AMD EPYC).", "VASP, vdW-DF2 single point with band energies (92 atoms, 18 k-points, bands at 57 k-points, spin-polarised): 9.3 h on 32 vCPUs (AMD EPYC).", "Together these used 945 vCPU-hours."]}}